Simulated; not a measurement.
{"formula": "Sb4As3", "space_group": "R-3m", "property": "plasma frequency and Fermi velocity", "method": {"name": "r²SCAN+rVV10", "program": "The DFT code and BoltzTraP2 26.3.1", "known_error": "In our tests on 28 metals, its plasma frequencies missed the measured ones by 13% in the median and were mostly too high, most of all in the magnets Fe and FeSn, at 1.7 and 2.6 times the measured."}, "notes": ["BoltzTraP2 interpolated the bands from 12084 irreducible k-points. The sums over the Fermi surface are at 300 K, without spin–orbit coupling. The plasma frequency is Drude's, unscreened. All electrons are taken to have one mean free path λ, which isn't calculated. Correlations that make electrons heavier are left out."], "structure": {"cell": {"a": 4.092, "c": 77.257}, "sites": [["Sb", "6c", 0, 0, 0.0316], ["Sb", "6c", 0, 0, 0.1771], ["Sb", "6c", 0, 0, 0.2549], ["Sb", "6c", 0, 0, 0.4581], ["As", "6c", 0, 0, 0.1071], ["As", "6c", 0, 0, 0.3194], ["As", "6c", 0, 0, 0.3941]], "relaxed_in": "r²SCAN+rVV10", "starting_structure": "a calculated one, made by putting other elements into a structure from the Materials Project or the Crystallography Open Database and relaxing it with the learned potential PET-OMat"}, "values": {"plasma_frequency_eV": 2.07, "rms_fermi_velocity_1e5_m_per_s": 6.81, "resistivity_times_mean_free_path_1e-16_ohm_m2": 83.7, "lowest_plasma_frequency_eV": 2.01, "highest_plasma_frequency_eV": 2.18, "resistivity_times_mean_free_path_along_best_axis_1e-16_ohm_m2": 75.2, "resistivity_times_mean_free_path_along_worst_axis_1e-16_ohm_m2": 88.8}, "ground_state": {"method": "r²SCAN+rVV10", "program": "dft", "energy_above_hull_meV_per_atom": 18, "magnetic_order": "none"}, "notes_on_the_results": {"notes": ["The plasma frequency is 2.01 eV in the ab plane and 2.18 along c, with a root mean square of 2.07. On their own k-mesh, these sums have 0.094 states per eV and atom at the Fermi level.", "The resistivity times λ is 88.8 × 10⁻¹⁶ Ω m² in the ab plane and 75.2 along c, with a harmonic mean of 83.7."]}, "run_times": {"this_property": ["r²SCAN+rVV10 single point with band energies, 22 runs (14 atoms, 169 k-points): from 10 s (bands at 30 k-points) to 2.5 min (bands at 1,510 k-points) on 16 vCPUs (AMD EPYC), summing to 33 min.", "BoltzTraP2, band interpolation and Boltzmann transport, 5 runs (14 atoms, 7 bands): from 3 s (65 irreducible k-points) to 15 s (1,250 irreducible k-points) on 4 vCPUs (AMD EPYC), summing to 32 s.", "BoltzTraP2, band interpolation and Boltzmann transport, 2 runs (14 atoms, 7 bands): 79 s (4,070 irreducible k-points) and 11 min (12,084 irreducible k-points) on 32 vCPUs.", "Together these used 16 vCPU-hours."]}}